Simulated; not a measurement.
{"formula": "Tl3Er3US8", "space_group": "R-3m", "property": "relaxed structure and formation energy", "method": {"name": "r²SCAN+rVV10", "program": "our DFT code", "known_error": "On compounds of Pa to Cm in our tests, with or without rVV10, it missed over 50 measured formation enthalpies by 0.07 to 0.08 eV per atom and 147 volumes by 2.2% on average. Its competing phases and elements may have used any of our builds. Put on one zero, their energies agreed within 0.13 meV per atom in nine of ten, but about one magnetic run in fifty ended in another state."}, "notes": ["A learned potential took the relaxation's first steps, and DFT finished it. No distortion of lower symmetry was looked for, except any that an order of spins or orbitals brings, so the crystal may be unstable against one.", "A label such as S1 counts that element's sites, in the structure's order.", "Er is calculated as trivalent, with its 4f electrons held in the core, so their moment and levels are left out. Its PAW file is pslibrary's, regenerated with an added f projector that was set by agreement with VASP.", "A partly filled 5f shell has several states in r²SCAN, and a calculation can end in one that is up to 0.1 eV per atom above the lowest, with another gap and another ranking of the magnetic orders.", "The moments on uranium are the spins alone, without the orbital moment, which opposes the spin and is usually as large or larger. The real moments on uranium, and their order, may be quite different, or they may vanish.", "Uranium has no stable isotope, so this crystal is radioactive.", "r²SCAN+rVV10 can choose the wrong magnetic order, or give one to a crystal that really has none."], "caution": "Some of these results are doubtful; see the notes after them.", "values": {"formation_energy_eV_per_atom": -1.722, "band_gap_eV": 0.71, "gap_is_direct": false, "least_direct_gap_eV": 0.88, "density_g_per_cm3": 6.61, "volume_Å3_per_atom": 26.97, "magnetic_order_without_4f_moments": "ferromagnetic", "kind_of_order_is_decided_in_this_method": false, "net_moment_without_4f_moments_μB_per_formula_unit": 2.0, "dimensions_of_bonding": 3, "is_polar": false, "nearest_neighbours_Å": {"Er–S": 2.71, "U–S": 2.71, "Tl–S": 3.22}, "neighbours": {"Tl": "6 S at 3.22 Å [TlS₆ octahedron, angles 76 to 104°]", "Er": "6 S at 2.71 Å [ErS₆ octahedron, angles 86 to 94°]", "U": "6 S at 2.71 Å [US₆ octahedron, angles 86 to 94°]", "S1": "3 Er at 2.71 Å and 3 Tl at 3.22 Å", "S2": "2 Er at 2.71 Å, 1 U at 2.71 Å and 2 Tl at 3.22 Å"}, "shortest_distances_of_other_pairs_Å": {"Tl–Tl": 3.95, "Er–Er": 3.95, "Er–U": 3.95}}, "structure": {"cell": {"a": 7.909, "c": 22.406}, "sites": [["Tl", "9d", 0.5, 0, 0.5], ["Er", "9e", 0.5, 0, 0], ["U", "3a", 0, 0, 0], ["S", "6c", 0, 0, 0.2679], ["S", "18h", 0.1667, 0.8333, 0.0655]], "relaxed_in": "r²SCAN+rVV10", "before_relaxation": {"source": "a calculated one from the Alexandria database", "space_group": "R-3m", "cell": {"a": 7.965, "c": 22.765}, "sites": [["Tl", "9d", 0.5, 0, 0.5], ["Er", "9e", 0.5, 0, 0], ["U", "3a", 0, 0, 0], ["S", "6c", 0, 0, 0.2685], ["S", "18h", 0.1649, 0.8351, 0.0642]]}}, "notes_on_the_results": {"notes": ["Another state ties with parallel spins, which are shown by convention.", "Through its 6 S, Tl shares edges with 4 Tl, 4 Er and 2 U, and corners with 6 Er. Through its 6 S, Er shares edges with 4 Tl, 4 Er and 2 U, and corners with 6 Tl. Through its 6 S, U shares edges with 6 Tl and 6 Er.", "The formation energy is relative to hcp Tl, hcp Er (with weak ferromagnetic 5d moments in r²SCAN+rVV10; another order or stacking of that metal may lie slightly lower), α-U and orthorhombic S₈.", "No energy above the hull was calculated in this method.", "Formation energies here have false steps from one lanthanide to the next. The energy above the hull mostly cancels these steps. These calculations overstate the lanthanides' contraction. In our r²SCAN tests against measured cells, insulators' volumes were typically 2% too large with Pr or Nd and 1 to 2% too small with Dy to Tm, against 0.5% too large with Y, La or Lu.", "The magnetic order is undecided, since the lowest states are too close to rank with confidence.", "The gap depends on the order: in r²SCAN+rVV10 and on the same k-points, another state, with opposed spins and no net moment, has a gap that is 0.06 eV wider.", "An order of the f orbitals strains the crystal by up to 0.3%, which is averaged out in the structure that is given.", "The band gap is indirect, from the zone-boundary point k = (0, 0, 1.5) to a point near k = (0.29, 0.28, 0). Both edges of the gap belong to the majority spin. The least direct gap within one spin lies at a point near k = (0.28, 0.44, 0.5). r²SCAN puts the filled 5f levels of uranium too high and the empty ones too low, so the real gap may be much wider than r²SCAN's. The calculation leaves out spin–orbit coupling, which may narrow or close its gap. In our tests on 202 insulators with thallium, it took 0.15 eV off the gap in the median, and up to 1.0. Here k is in the reciprocal axes of the conventional cell.", "The ground state has less symmetry than the structure that is given, so an edge may lie at only some of the k-points that this structure makes equivalent.", "The f electrons can settle in several states here, and a plain start needn't reach the lowest. So after a first relaxation and search of the magnetic orders, our DFT code searched for it, on coarse settings and with no symmetry imposed. The r²SCAN+rVV10 structure and order were then found again, starting from that search's orbitals, which have less symmetry than the structure that is given, as the final ones may. A lower state may still exist, as in a larger cell. Each search of the orbitals was also tried with a negligible U, of 10⁻⁶ eV, which can change where it ends. The crystal isn't compared with competing phases, since their orbitals weren't searched in that way. The ground state wasn't run with spin–orbit coupling."]}, "run_times": {"relaxation_and_ground_state": ["The learned potential PET-OMat, first guess at the structure, which DFT may not use (15 atoms): 11 s on 4 vCPUs (AMD EPYC).", "Our DFT code, r²SCAN+rVV10 single point, 2 runs (15 atoms): 7 s (5×5×5 k-mesh, light settings) and 10 s (25 k-points, spin-polarised) on 4 vCPUs (AMD EPYC).", "Our DFT code, r²SCAN+rVV10 single point, 13 runs (spin-polarised): from 8 s (15 atoms, 4×4×4 k-mesh, light settings) to 63 s (30 atoms, 64 k-points, light settings) on 16 vCPUs, summing to 4.5 min.", "Our DFT code, r²SCAN+rVV10 relaxation, 11 runs (spin-polarised): from 36 s (15 atoms, 245 k-points, 2 steps) to 15 min (15 atoms, 120 k-points, 2 steps) on 16 vCPUs, summing to 42 min.", "Our DFT code, r²SCAN+rVV10 single point, 18 runs: from 11 s (15 atoms, 5×5×5 k-mesh, spin-polarised, light settings) to 7.8 min (15 atoms, 48 k-points, spin-polarised, light settings) on 16 vCPUs, summing to 35 min.", "Our DFT code, r²SCAN+rVV10 search for the lowest filling of the orbitals, 6 runs (spin-polarised, light settings): from 29 s to 87 s (both of those: 15 atoms, 9 k-points) on 16 vCPUs (Intel Xeon), summing to 5.5 min.", "Our DFT code, r²SCAN+rVV10 single point with band energies, 3 runs (15 atoms, 120 k-points, spin-polarised): from 89 s (bands at 43 k-points) to 6.1 min (bands at 107 k-points) on 16 vCPUs (Intel Xeon), summing to 9.8 min.", "Together these used 26 vCPU-hours."]}}